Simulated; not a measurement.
{"formula": "Sr2TeSe", "space_group": "R-3m", "property": "orbital make-up of the electronic states", "method": {"name": "r²SCAN+rVV10, with Löwdin's projections of the states", "program": "our DFT code", "known_error": "In our tests on 61 crystals, our DFT code and VASP agreed within 0.05 eV on a centre and 1 point on a share nine times in ten, but another choice of orbitals often changes a share by 10 to 60% of itself, and typically moves a centre by 0.1 eV, or by 0.3 for an early metal's d and 0.7 for a metal's p."}, "notes": ["Our DFT code projects the states on free atoms' orbitals, made orthogonal by Löwdin's method, and our own script averages over energy, so counts and shares are approximate.", "A shell's centre is the mean energy of the middle 80% of its filled states, over all its element's atoms, and its marks are the means around their 10% and 90% points. Its count includes its share of the bonds, so a formally empty shell has one too.", "Energies are from the valence-band top, and states are counted down to −17 eV. A shell may have gaps between its marks, so its centre is a mean and needn't be a level. Weight in a distant band can pull a mark far out, and the centre too.", "The shares of the highest filled and the lowest empty state are means over any states that are degenerate with them. Those within 0.3 eV can differ, since a flatter band nearby can outweigh that state.", "The rest of the states lies in shells that aren't named, such as most elements' outer s, or in no orbital, as between the atoms. Most metals' empty p shells aren't projected on, so their neighbours' counts and shares take in part of that weight.", "The empty d shell of Sr is projected on for the shares, and not for the counts.", "The d shell of Sr is wide enough to take in part of the neighbours' states, so its weight in the filled states can be too high.", "These states are calculated without spin–orbit coupling, which would split Se 4p and Te 5p.", "The remaining notes are on the crystal's structure and ground state.", "The gap in r²SCAN+rVV10 is typically 20 to 30% too narrow, by our tests.", "With spin–orbit coupling a gap in r²SCAN+rVV10 is usually too narrow, so it needn't be nearer the real one than the gap without."], "values": {"filled_shells": {"Te 5s": {"electrons_per_atom": 1.8, "centre_eV": -9.65, "lower_mark_eV": -9.8, "upper_mark_eV": -9.6}, "Te 5p": {"electrons_per_atom": 5.4, "centre_eV": -1.2, "lower_mark_eV": -2.3, "upper_mark_eV": -0.5}, "Se 4p": {"electrons_per_atom": 5.4, "centre_eV": -1.71, "lower_mark_eV": -2.5, "upper_mark_eV": -1.0}}, "shares_within_0.3_eV_of_the_valence_band_top_percent": {"Te 5p": 73, "Se 4p": 16, "Sr 4d": 10, "the rest": 1}, "shares_within_0.3_eV_of_the_conduction_band_bottom_percent": {"Sr 4d": 95, "Te 5p": 1, "Se 4p": 1, "the rest": 3}, "shares_of_the_highest_filled_state_percent": {"Te 5p": 75, "Se 4p": 20, "Sr 4d": 4, "the rest": 1}, "shares_of_the_lowest_empty_state_percent": {"Sr 4d": 97, "the rest": 3}}, "structure": {"cell": {"a": 4.557, "c": 22.413}, "sites": [["Sr", "6c", 0, 0, 0.2449], ["Te", "3a", 0, 0, 0], ["Se", "3b", 0, 0, 0.5]], "relaxed_in": "r²SCAN+rVV10", "starting_structure": "a calculated one from the Alexandria database"}, "ground_state": {"method": "r²SCAN+rVV10", "program": "our DFT code", "energy_above_hull_meV_per_atom": 17, "magnetic_order": "none"}, "run_times": {"this_property": ["Our DFT code, r²SCAN+rVV10 single point with density of states, 2 runs (4 atoms, 7×7×7 k-mesh, 14×14×14 k-mesh for the density of states): 8 to 9 s each on 16 vCPUs (AMD EPYC).", "Of these, the runs added for the analysis of the shells (methods run: r²SCAN+rVV10) used 2.4 vCPU-minutes.", "Of these, the runs added for the analysis of the band edges (methods run: r²SCAN+rVV10) used 2.1 vCPU-minutes.", "A calculation may also rest on runs that weren't added for it."]}}